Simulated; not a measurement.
{"formula": "CeVO4", "space_group": "I4_1/amd", "property": "the elastic constants, and the bulk, shear and Young's moduli", "method": {"name": "small strains, starting from the crystal as relaxed in r²SCAN", "program": "our DFT code", "run_in": "r²SCAN", "as_run": ["Our DFT code strained the relaxed crystal, in r²SCAN."], "by_quantity": ["bulk modulus: r²SCAN, Hill's mean"], "in_general": "The cell is strained slightly along each independent direction, its atoms are relaxed, and the elastic constants are read from the stresses, in the ground state's own method and magnetic order. The moduli are Hill's means for a dense polycrystal at 0 K. They say how a perfect crystal gives at first, and nothing of when it yields or breaks. Our DFT code, VASP or ABINIT gives the forces and stresses, and our own scripts fit the constants to them. Outside our DFT code they also relax the atoms, and they correct VASP's stress for its cutoff.", "caveats": ["The ground state's runs didn't search the filling of the open d or f shell, so a state of lower energy, perhaps with a gap, may have been missed."]}, "notes": ["Our DFT code strained the relaxed crystal, in r²SCAN."], "caution": "Some of these results are doubtful; see the notes after them.", "values": {"bulk_modulus_in_GPa": 109, "shear_modulus_in_GPa": 38, "Young's_modulus_in_GPa": 102}, "structure": {"origin_choice": 2, "cell": {"a": 7.387, "c": 6.464}, "sites": [["Ce", "4a", 0, 0.75, 0.125], ["V", "4b", 0, 0.25, 0.375], ["O", "16h", 0, 0.0711, 0.2058]], "relaxed_in": "r²SCAN", "starting_structure": "a measured one from the Crystallography Open Database"}, "notes_on_the_results": {"notes": ["Elastic constants in GPa (atoms relaxed under strains of about 2%, x along a and y in the plane of a and b): C₁₁ = 197, C₁₂ = 29.5, C₁₃ = 69.3, C₃₃ = 287, C₄₄ = 38.9, C₆₆ = 7.8.", "A polycrystal, by Hill's mean: bulk modulus 109 GPa, shear modulus 37.9 GPa, Young's modulus 102 GPa, Poisson's ratio 0.34. The crystal is so anisotropic that the mean is only a rough guide, since Reuss's and Voigt's bounds put the shear modulus between 24.6 and 51.3 GPa."]}, "run_times": {"this_calculation": ["Our DFT code, r²SCAN relaxation in a fixed cell for the elastic constants, 5 runs (12 atoms, 11×11×11 k-mesh, spin-polarised): from 95 s (3 steps) to 9.8 min (7 steps) on 16 vCPUs, summing to 23 min."]}}